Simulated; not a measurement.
{"formula": "TlBa2TaO6", "space_group": "I4/m", "property": "electric field gradients and quadrupole couplings", "method": {"name": "r²SCAN", "program": "dft", "known_error": "In our tests on 74 crystals, 83 quadrupole couplings of various elements lay typically 10% from the measured ones, and within 25% four times in five, though small ones can be far off."}, "notes": ["The gradients are for atoms at rest. Vzz is the tensor's principal value of largest size. A coupling is the size of eQVzz/h, for the isotope's tabulated quadrupole moment Q (Stone, IAEA, INDC(NDS)-0833, 2021). A site's number counts its element's sites in the structure's order.", "Spin–orbit coupling is left out, which can move the gradients at and beside Tl and Ta. In our tests it moved some heavy elements' by next to nothing, and Bi's in Bi₂Se₃ by over half.", "We haven't compared a gradient at Tl with measurement, so the known error doesn't cover it.", "The remaining notes are on the crystal's structure and ground state.", "The gap in r²SCAN is typically 20 to 30% too narrow, by our tests."], "values": {"sites": {"Tl": {"Vzz_1e21_V_per_m2": 1.39, "asymmetry": 0.0}, "Ba": {"Vzz_1e21_V_per_m2": -4.15, "asymmetry": 0.0, "isotope": "137Ba", "quadrupole_coupling_size_MHz": 23.7, "highest_NQR_line_MHz": 11.9}, "Ta": {"Vzz_1e21_V_per_m2": 0.3, "asymmetry": 0.0, "isotope": "181Ta", "quadrupole_coupling_size_MHz": 23.2, "highest_NQR_line_MHz": 4.97}, "O1": {"Vzz_1e21_V_per_m2": 4.94, "asymmetry": 0.0, "Vzz_axis": "along c (towards a neighbouring Ta)", "isotope": "17O", "quadrupole_coupling_size_MHz": 3.06, "highest_NQR_line_MHz": 0.917}, "O2": {"Vzz_1e21_V_per_m2": 5.26, "asymmetry": 0.02, "Vzz_axis": "at right angles to c", "isotope": "17O", "quadrupole_coupling_size_MHz": 3.26, "highest_NQR_line_MHz": 0.978}}}, "structure": {"cell": {"a": 5.938, "c": 8.478}, "sites": [["Tl", "2a", 0, 0, 0], ["Ba", "4d", 0, 0.5, 0.25], ["Ta", "2b", 0, 0, 0.5], ["O", "4e", 0, 0, 0.2657], ["O", "8h", 0.235, 0.2958, 0]], "relaxed_in": "r²SCAN", "starting_structure": "a calculated one from the Alexandria database"}, "ground_state": {"method": "r²SCAN", "program": "dft", "energy_above_hull_meV_per_atom": 0, "magnetic_order": "none"}, "notes_on_the_results": {"notes": ["By Löwdin's projections, O1's p orbital along the axis of Vzz holds 1.57 electrons, and the two across it 1.70 each on average; O2's p orbital along the axis of Vzz holds 1.57 electrons, and the two across it 1.70 each on average. These counts move charge from anions to cations, so they compare only between sites with like neighbours, and to about 0.03 electron. In our tests an imbalance of under 0.2 electron followed the gradient poorly."]}, "run_times": {"this_property": ["r²SCAN single point with electric field gradients (10 atoms, 245 k-points): 8 s on 4 vCPUs (Intel Xeon).", "r²SCAN single point (10 atoms, 245 k-points): 9 s on 4 vCPUs (Intel Xeon).", "Together these used 68 vCPU-seconds."]}}